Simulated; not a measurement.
{"formula": "Tm3Sb", "space_group": "P4_2/n", "property": "relaxed structure and formation energy", "method": {"name": "r²SCAN+rVV10", "program": "our DFT code", "known_error": "On compounds with a large volume per atom in our tests, it missed measured formation enthalpies by 0.06 eV per atom and volumes by 1.7% on average. Its competing phases and elements may have used any of our builds. Put on one zero, their energies agreed within 0.13 meV per atom in nine of ten, but about one magnetic run in fifty ended in another state."}, "notes": ["The values with spin–orbit coupling rest on a further run, with no atom moved and the spins started along c. All the others leave it out. The coupling's change in the states at the Fermi level is from a coarse mesh of k-points, which in our tests left it up to 0.06 per eV per atom off.", "The hull is built from a list of measured and predicted phases of these elements, in the same method. Most of those were relaxed by a learned potential and then loosely by DFT, which in a few left the potential's cell as it was.", "The states at the Fermi level are averaged over about 0.1 eV.", "A label such as Tm1 counts that element's sites, in the structure's order.", "Our list of phases has no other structure of this formula, so none was compared.", "Tm is calculated as trivalent, with its 4f electrons held in the core, so their moment and levels are left out. Its PAW file is pslibrary's, regenerated with an added f projector that was set by agreement with VASP.", "Its values with spin–orbit coupling are our DFT code's without it, plus the changes that VASP finds in r²SCAN, since our DFT code can't add it with our PAW files that hold 4f electrons in the core."], "caution": "Some of these results are doubtful; see the notes after them.", "values": {"formation_energy_eV_per_atom": -0.675, "energy_above_hull_meV_per_atom": 16, "band_gap_eV": 0.0, "states_at_fermi_level_per_eV_per_atom": 0.78, "unenhanced_sommerfeld_coefficient_mJ_per_K2_per_mol_of_atoms": 1.83, "density_g_per_cm3": 9.41, "volume_Å3_per_atom": 27.73, "magnetic_order_without_4f_moments": "ferromagnetic", "kind_of_order_is_decided_in_this_method": false, "net_moment_without_4f_moments_μB_per_formula_unit": 0.69, "formation_energy_with_spin_orbit_eV_per_atom": -0.671, "band_gap_with_spin_orbit_eV": 0.0, "states_at_fermi_level_with_spin_orbit_per_eV_per_atom": 0.82, "dimensions_of_bonding": 3, "is_polar": false, "nearest_neighbours_Å": {"Tm–Sb": 3.08}, "neighbours": {"Tm1": "3 Sb (1 at 3.08, 1 at 3.14 and 1 at 3.17 Å) and 10 Tm at 3.37 to 3.81 Å", "Tm2": "4 Sb (1 at 3.08, 2 at 3.09 and 1 at 3.13 Å) and 8 Tm at 3.40 to 3.73 Å", "Tm3": "2 Sb at 3.12 and 3.17 Å and 12 Tm at 3.32 to 3.83 Å", "Sb": "9 Tm at 3.08 to 3.17 Å"}, "lowest_mixture_of_other_formulas": [{"formula": "Tm2Sb", "space_group": "P4/nmm", "share_of_atoms": 0.75, "formation_energy_eV_per_atom": -0.922, "structure_is_from": "Alexandria"}, {"formula": "Tm", "share_of_atoms": 0.25}], "energy_above_that_mixture_meV_per_atom": 16}, "measured": ["Measured at an unlisted temperature: a = 12.229 Å and c = 5.985 Å (Inorganic Chemistry, 2007; COD 4307472). The relaxed volume is 0.9% smaller. In the measured cell, the relaxed fractional coordinates put every atom within 0.19 Å of its measured place.", "Measured: volume 27.97 Å³/atom (273 K, diffraction)."], "structure": {"origin_choice": 2, "cell": {"a": 12.103, "c": 6.058}, "sites": [["Tm", "8g", 0.0343, 0.5731, 0.2345], ["Tm", "8g", 0.1046, 0.2199, 0.0376], ["Tm", "8g", 0.1413, 0.6661, 0.7127], ["Sb", "8g", 0.0504, 0.2084, 0.5419]], "relaxed_in": "r²SCAN+rVV10", "before_relaxation": {"source": "a measured one from the Crystallography Open Database", "space_group": "P4_2/n", "origin_choice": 2, "cell": {"a": 12.229, "c": 5.985}, "sites": [["Tm", "8g", 0.0304, 0.5735, 0.2426], ["Tm", "8g", 0.1096, 0.2233, 0.0158], ["Tm", "8g", 0.1502, 0.6611, 0.7241], ["Sb", "8g", 0.0487, 0.2097, 0.512]]}}, "notes_on_the_results": {"notes": ["DFT reaches this structure both by itself and after a learned potential has taken the relaxation's first steps. No distortion of lower symmetry was looked for, except any that an order of spins or orbitals brings, so the crystal may be unstable against one.", "Its only moments lie outside the 4f shells of Tm. The real crystal's order would be set by the 4f moments, which are left out.", "The formation energy is relative to hcp Tm (with weak ferromagnetic 5d moments in r²SCAN+rVV10; another order or stacking of that metal may lie slightly lower) and rhombohedral Sb.", "The relaxed crystal is itself among the listed phases, one from the Materials Project, and the Materials Project or the COD lists a sample in its space group.", "Formation energies here have false steps from one lanthanide to the next. The energy above the hull mostly cancels these steps. These calculations overstate the lanthanides' contraction.", "The magnetic order is undecided, since a rougher run with opposed spins, which are slight within the atomic spheres, ended near or below parallel spins and wasn't followed up. DFT often gives a metal weak moments, outside its 4f shells, that the real one lacks, so this one's may not be real. In the real crystal, ordered 4f spins can induce such weak moments, and set their order.", "Its lanthanide's own metal may have a lower magnetic order or stacking than we have counted, which could raise the energy above the hull slightly."]}, "run_times": {"relaxation_and_ground_state": ["The learned potential PET-OMat, first guess at the structure, which DFT may not use (32 atoms): 10 s on 4 vCPUs (AMD EPYC).", "Our DFT code, r²SCAN+rVV10 single point, 14 runs: from 15 s (32 atoms, 72 k-points, light settings) to 3.7 min (32 atoms, 72 k-points, spin-polarised, light settings) on 16 vCPUs (AMD EPYC), summing to 27 min.", "Our DFT code, r²SCAN+rVV10 relaxation, 3 runs (32 atoms): from 30 s (54 k-points, 6 steps) to 1.8 min (54 k-points, spin-polarised, 5 steps) on 16 vCPUs (AMD EPYC), summing to 4.0 min.", "Our DFT code, r²SCAN+rVV10 single point with band energies (32 atoms, 108 k-points, bands at 52 k-points, spin-polarised): 3.5 min on 16 vCPUs (AMD EPYC)."]}}